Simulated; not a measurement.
{"formula": "Ti5Sn2As2", "space_group": "Cmce", "property": "electric field gradients and quadrupole couplings", "method": {"name": "r²SCAN", "program": "dft", "known_error": "In our tests on 74 crystals, 83 quadrupole couplings of various elements lay typically 10% from the measured ones, and within 25% four times in five, though small ones can be far off."}, "notes": ["The gradients are for atoms at rest. Vzz is the tensor's principal value of largest size. A coupling is the size of eQVzz/h, for the isotope's tabulated quadrupole moment Q (Stone, IAEA, INDC(NDS)-0833, 2021). A site's number counts its element's sites in the structure's order.", "Spin–orbit coupling is left out, which can move the gradients at and beside Sn. In our tests it moved some heavy elements' by next to nothing, and Bi's in Bi₂Se₃ by over half.", "The remaining notes are on the crystal's structure and ground state.", "r²SCAN puts grey tin, the reference for Sn, about 0.1 eV per atom too far below white tin, the metal (against the real difference in Mehl et al., arXiv:2010.07168). So a metal's formation energy can be about 0.1 eV too high for each Sn atom, as our fit to measured intermetallics also finds, with a wide scatter. That changes its energy above the hull only where elemental Sn is a competing phase."], "caution": "Some of these results are doubtful; see the notes after them.", "structure": {"cell": {"a": 13.438, "b": 7.033, "c": 6.916}, "sites": [["Ti", "4a", 0, 0, 0], ["Ti", "16g", 0.1189, 0.1533, 0.3394], ["Sn", "8d", 0.2101, 0, 0], ["As", "8f", 0, 0.1422, 0.6405]], "relaxed_in": "r²SCAN", "starting_structure": "a calculated one from the Alexandria database"}, "values": {"sites": {"Ti1": {"Vzz_1e21_V_per_m2": 1.63, "asymmetry": 0.94, "isotope": "49Ti", "quadrupole_coupling_size_MHz": 9.72, "highest_NQR_line_MHz": 1.89}, "Ti2": {"Vzz_1e21_V_per_m2": -2.48, "asymmetry": 0.51, "isotope": "49Ti", "quadrupole_coupling_size_MHz": 14.8, "highest_NQR_line_MHz": 3.08}, "Sn": {"Vzz_1e21_V_per_m2": 17.4, "asymmetry": 0.77}, "As": {"Vzz_1e21_V_per_m2": -3.02, "asymmetry": 0.97, "Vzz_axis": "along a", "isotope": "75As", "quadrupole_coupling_size_MHz": 22.7, "highest_NQR_line_MHz": 13.0}}}, "ground_state": {"method": "r²SCAN", "program": "dft", "energy_above_hull_meV_per_atom": 80, "magnetic_order": "none"}, "notes_on_the_results": {"notes": ["By Löwdin's projections, As's p orbital along the axis of Vzz holds 1.34 electrons, and the two across it 1.27 each on average. These counts move charge from anions to cations, so they compare only between sites with like neighbours, and to about 0.03 electron. In our tests an imbalance of under 0.2 electron followed the gradient poorly.", "At Ti1, Ti2 and Sn, a coarser mesh of k-points may change the gradient by up to a quarter, or by 0.04 × 10²¹ V/m² where it is small.", "Where the asymmetry is near 1, Vzz's sign and axis say little."]}, "run_times": {"this_property": ["r²SCAN single point with electric field gradients, 2 runs (18 atoms): 22 s (300 k-points) and 29 s (640 k-points) on 16 vCPUs (Intel Xeon).", "r²SCAN single point (18 atoms, 300 k-points): 34 s on 16 vCPUs (Intel Xeon).", "Together these used 23 vCPU-minutes."]}}